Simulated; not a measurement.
{"formula": "SrRhAtO6", "space_group": "P312", "property": "relaxed structure and formation energy", "method": {"name": "r²SCAN", "program": "our DFT code", "known_error": "On oxides and halides in our tests, it missed measured formation enthalpies by 0.07 eV per atom and volumes by 1% on average."}, "notes": ["A learned potential took the relaxation's first steps, and DFT finished it. No distortion of lower symmetry was looked for, except any that an order of spins or orbitals brings, so the crystal may be unstable against one.", "The values with spin–orbit coupling rest on a further run, with no atom moved. All the others leave it out. In our tests on six compounds, our DFT code and VASP differed by 0.01 eV per atom on average in the coupling's effect on the formation energy.", "The hull is built from a list of measured and predicted phases of these elements, in the same method. Most of those were relaxed by a learned potential and then loosely by DFT, which in a few left the potential's cell as it was.", "Our list of phases has no other structure of this formula, so none was compared.", "Nearly all the compounds of At from which the hull is built are copies of like elements' compounds, so a missing competing phase is likelier than usual.", "Spin–orbit coupling, left out unless a result names it, is strong in At. In our r²SCAN tests it raised four astatides' formation energies by 0.2 eV per At atom, lowered KAtF₄'s by as much, and narrowed the astatides' gaps by up to 0.9 eV.", "Astatine has no stable isotope, so this crystal is radioactive."], "caution": "Some of these results are doubtful; see the notes after them.", "structure": {"cell": {"a": 5.357, "c": 5.374}, "sites": [["Sr", "1a", 0, 0, 0], ["Rh", "1d", "1/3", "2/3", 0.5], ["At", "1f", "2/3", "1/3", 0.5], ["O", "6l", 0.0114, 0.3722, 0.7054]], "relaxed_in": "r²SCAN", "before_relaxation": {"source": "a guess, made by putting other elements into another crystal's structure, with its cell estimated from like compounds, by learned potentials and a fit to DFT's volumes", "space_group": "P312", "cell": {"a": 5.417, "c": 5.291}, "sites": [["Sr", "1a", 0, 0, 0], ["Rh", "1d", "1/3", "2/3", 0.5], ["At", "1f", "2/3", "1/3", 0.5], ["O", "6l", 0.0144, 0.3756, 0.706]]}}, "values": {"formation_energy_eV_per_atom": -1.22, "energy_above_hull_meV_per_atom": 16, "band_gap_eV": 0.65, "gap_is_direct": false, "least_direct_gap_eV": 0.85, "density_g_per_cm3": 6.17, "volume_Å3_per_atom": 14.84, "magnetic_order": "none", "formation_energy_with_spin_orbit_eV_per_atom": -1.147, "band_gap_with_spin_orbit_eV": 0.67, "least_direct_gap_with_spin_orbit_eV": 0.77, "dimensions_of_bonding": 3, "is_polar": false, "nearest_neighbours_Å": {"Rh–O": 1.99, "At–O": 2.07, "Sr–O": 2.52}, "neighbours": {"Sr": "6 O at 2.52 Å [SrO₆ octahedron, angles 85 to 97°]", "Rh": "6 O at 1.99 Å [RhO₆ octahedron, angles 83 to 93°]", "At": "6 O at 2.07 Å", "O": "1 Rh at 1.99 Å, 1 At at 2.07 Å (Rh–O–At 99°) and 1 Sr at 2.52 Å"}, "lowest_mixture_of_other_formulas": [{"formula": "SrAt2O6", "space_group": "P-1", "share_of_atoms": 0.4, "formation_energy_eV_per_atom": -1.115, "structure_is_by_analogy": true}, {"formula": "RhO2", "space_group": "P4_2/mnm", "share_of_atoms": 0.333, "formation_energy_eV_per_atom": -0.956, "structure_is_from": "the Materials Project"}, {"formula": "Sr3AtO6", "space_group": "R-3", "share_of_atoms": 0.222, "formation_energy_eV_per_atom": -2.114, "structure_is_by_analogy": true}, {"formula": "O2", "space_group": "C2/m", "share_of_atoms": 0.044, "formation_energy_eV_per_atom": -0.028, "structure_is_from": "the Materials Project"}], "energy_above_that_mixture_meV_per_atom": 16}, "notes_on_the_results": {"notes": ["With a gap as narrow as this crystal's, r²SCAN can put the wrong valley lowest, as it does in Ge.", "Through its 6 O, Sr shares corners with 6 Rh and 6 At. Through its 6 O, Rh shares edges with 3 At, and corners with 6 Sr. Through its 6 O, At shares edges with 3 Rh, and corners with 6 Sr.", "The formation energy is relative to fcc Sr (ferromagnetic in r²SCAN, unlike the real metal; the moments lower that metal by about 8 meV per Sr atom), fcc Rh, solid At₂ (a calculated form, as the solid has never been made) and O₂ molecules.", "The relaxed crystal is itself among the listed phases, one built by analogy with a form of SrRhIO₆.", "No moments survive from a start with parallel spins.", "The band gap is indirect, from M to Γ. The least direct gap lies at a point near k = (0.33, 0.3, 0.4). Here k is in the reciprocal axes of the conventional cell.", "Spin–orbit coupling changes the gap by at most a third, and on average narrows the direct gaps by under a third of the least one, so the bands are taken not to be inverted by it.", "In our tests on compounds of Rh, Ir, Pd, Pt or Au with oxygen or a halogen, so narrow a gap in r²SCAN was typically 45 to 65% narrower than HSE06's, which may itself be too wide."]}, "run_times": {"relaxation_and_ground_state": ["The learned potential PET-MAD, first guess at the structure, which DFT may not use (9 atoms): 9 s on 4 vCPUs (AMD EPYC).", "Our DFT code, r²SCAN single point, 4 runs (9 atoms): from 10 s (7×7×7 k-mesh) to 22 s (81 k-points, spin-polarised) on 4 vCPUs, summing to 59 s.", "Our DFT code, r²SCAN relaxation (9 atoms, 150 k-points, 9 steps): 52 s on 4 vCPUs (AMD EPYC).", "Our DFT code, r²SCAN single point with band energies, 2 runs (9 atoms, 6×6×6 k-mesh): 13 s (bands at 28 k-points) and 24 s (bands at 117 k-points) on 4 vCPUs (AMD EPYC).", "Our DFT code, r²SCAN+SOC single point with band energies, 2 runs (9 atoms, 5×5×5 k-mesh): 35 s (bands at 10 k-points) and 64 s (with a search for the band edges over many further k-points) on 16 vCPUs.", "Together these used 37 vCPU-minutes."]}}